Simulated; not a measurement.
{"formula": "Fr2MgTe2", "space_group": "Ibam", "property": "electric field gradients and quadrupole couplings", "method": {"name": "r²SCAN+rVV10", "program": "dft", "known_error": "In our tests on 74 crystals, 83 quadrupole couplings of various elements lay typically 10% from the measured ones, and within 25% four times in five, though small ones can be far off."}, "notes": ["The gradients are for atoms at rest. Vzz is the tensor's principal value of largest size. A coupling is the size of eQVzz/h, for the isotope's tabulated quadrupole moment Q (Stone, IAEA, INDC(NDS)-0833, 2021).", "Spin–orbit coupling is left out, which can move the gradients at and beside Te. In our tests it moved some heavy elements' by next to nothing, and Bi's in Bi₂Se₃ by over half.", "We haven't compared a gradient at Fr with measurement, so the known error doesn't cover it.", "The remaining notes are on the crystal's structure and ground state.", "Nearly all the compounds of Fr from which the hull is built are copies of like elements' compounds, so a missing competing phase is likelier than usual.", "The gap in r²SCAN+rVV10 is typically 20 to 30% too narrow, by our tests."], "values": {"sites": {"Fr": {"Vzz_1e21_V_per_m2": -7.87, "asymmetry": 0.56}, "Mg": {"Vzz_1e21_V_per_m2": -0.45, "asymmetry": 0.36, "Vzz_axis": "along c", "isotope": "25Mg", "quadrupole_coupling_size_MHz": 2.15, "highest_NQR_line_MHz": 0.628}, "Te": {"Vzz_1e21_V_per_m2": -9.3, "asymmetry": 0.03}}}, "structure": {"cell": {"a": 8.09, "b": 15.538, "c": 7.296}, "sites": [["Fr", "8j", 0.1646, 0.3524, 0], ["Mg", "4a", 0, 0, 0.25], ["Te", "8j", 0.1836, 0.0999, 0]], "relaxed_in": "r²SCAN+rVV10", "starting_structure": "a guess, made by putting other elements into another crystal's structure, with its cell estimated from like compounds, by learned potentials and a fit to DFT's volumes"}, "ground_state": {"method": "r²SCAN+rVV10", "program": "dft", "energy_above_hull_meV_per_atom": 0, "magnetic_order": "none"}, "run_times": {"this_property": ["r²SCAN+rVV10 single point with electric field gradients (10 atoms, 96 k-points): 76 s on 4 vCPUs (Intel Xeon)."]}}